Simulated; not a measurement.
{"formula": "CdGeO3", "space_group": "R-3", "property": "vacancy", "of": {"defect": "O vacancy", "charge": 0}, "method": {"name": "r²SCAN supercell, relaxed in a fixed cell", "program": "dft", "known_error": "In 25 pure metals the vacancy's energy was 0.3 eV from the measured one on average and up to 1.1 eV off, and O's in twelve oxides 0.8 eV and up to 1.9; no alloy or metallic compound was checked, and of magnetic compounds only two oxides, whose O vacancies were 0.3 and 0.9 eV too high."}, "notes": ["It is in a supercell of 80 atoms that repeats every 10.2 Å.", "In the compound the chemical potential of O is at most its element's, and wherever it is lower, the vacancy costs less by as much.", "Only the neutral defect was calculated, though in a crystal with a gap a charged one may cost less.", "The remaining notes are on the crystal's structure and ground state.", "The measured crystal that matches it was made under high pressure, and may be only metastable at normal pressure.", "A real form can lie above another if it is made at high pressure or temperature. DFT can also misrank two forms, as r²SCAN puts rutile above anatase, and hcp Co above bcc.", "The gap of an oxide of Zn, Cd, In or tetravalent Sn in r²SCAN is often half the real one."], "caution": "The crystal's structure or ground state is in some doubt; see the notes after the results.", "values": {"formation_energy_with_its_atom_put_in_its_element_eV": 4.18, "the_same_with_no_atom_moved_eV": 4.74, "element_as": "O₂ molecules", "change_of_net_moment_muB": 0.0}, "structure": {"cell": {"a": 5.111, "c": 15.016}, "sites": [["Cd", "6c", 0, 0, 0.1336], ["Ge", "6c", 0, 0, 0.3405], ["O", "18f", 0.0103, 0.3933, 0.929]], "relaxed_in": "r²SCAN", "starting_structure": "a measured one from the Crystallography Open Database"}, "ground_state": {"method": "r²SCAN", "program": "dft", "energy_above_hull_meV_per_atom": 12, "magnetic_order": "none"}, "notes_on_the_results": {"notes": ["Relaxing moves the nearest atoms: 2 Ge by between 0.05 Å inwards and 0.21 Å outwards; 1 Cd by 0.62 Å inwards. The distances that shorten by 0.4 Å or more, to under 3.6 Å, are 1 Cd–Ge from 3.51 to 2.84 Å, 1 Cd–O from 3.66 to 3.21 Å and 1 Cd–O from 4.38 to 3.59 Å.", "The crystal's gap in r²SCAN is 2.31 eV, and the vacancy leaves 2.0 electrons in it, about 1.6 eV above the valence band (from 1.2 to 1.7 eV in this cell).", "A learned potential (PET-OMat) gave DFT its first guess, and found no other low minimum by pushing the atoms around this vacancy. From the undistorted crystal, DFT reached the same energy.", "The remaining notes are on the crystal's structure and ground state.", "Another structure of this formula, one from the Materials Project in space group I4_1/a, lies 7 meV per atom below the crystal."]}, "run_times": {"this_property": ["The learned potential PET-OMat, relaxations of a supercell with a vacancy (79 atoms, 1 defect position): 45 s on 16 vCPUs (AMD EPYC).", "r²SCAN relaxation in a fixed cell, 3 runs (2×2×2 k-mesh): from 38 s (79 atoms, 6 steps) to 50 s (79 atoms, 9 steps) on 16 vCPUs (AMD EPYC), summing to 2.2 min.", "r²SCAN single point, 6 runs (79 atoms): from 22 s (2×2×2 k-mesh) to 59 s (25 k-points) on 16 vCPUs (AMD EPYC), summing to 3.9 min.", "r²SCAN single point, 2 runs (10 atoms): 8 s (200 k-points) and 12 s (4×4×4 k-mesh) on 4 vCPUs (AMD EPYC).", "Together these used 1.9 vCPU-hours.", "Its runs, timed or not, include those on the perfect crystal, but not any shared ones behind its element's energy."]}}